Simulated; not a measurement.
{"property": "formation energy and charge levels of a defect in a 2D semiconductor or insulator", "host": "monolayer MoS₂ (2H) under 2% biaxial tension", "formula": "MoS2", "defect": "Br on a site of S", "symbol": "Br_S", "series": ["Atoms on a site of S, in monolayer MoS₂ under 2% biaxial tension, with what is put in changing", "Br_S in monolayer MoS₂, with the biaxial strain changing"], "method": "Plane-wave PAW DFT in our DFT code, on a free-standing monolayer that repeats only in its plane, with no symmetry and no vibrations. r²SCAN+rVV10 made 63 rough relaxations in a cell of 48 sites at one k-point, from different sites, remade bonds, random moves and net spins, and from the lowest neutral shapes among 120 relaxations in a learned potential. The search had no starts from the learned potential PET-MAD. In 3,051 other cases its starts gave a neutral form over 0.1 eV (4% of a typical gap) below the other first starts' in 1.0%, and such a form of another defect in 2.4%. That test covered only neutral states. r²SCAN+rVV10 relaxed the lowest few at each charge in the main cell of 108 sites at Γ, and HSE06, which has no dispersion here, relaxed the lowest few of those, and each charge's shape at the next. r²SCAN+rVV10 also tried HSE06's lowest. rev-vdW-DF2 relaxed only r²SCAN+rVV10's lowest, or failing that HSE06's. Each of these three functionals has its own lattice, which is strained and held. Forces were brought under 0.025 eV/Å. The charges from −2 to +2 were tried. The screened hybrid is a single point on HSE06's structure. It is r²SCAN with a share of exact exchange that follows the sheet's calculated screening, from 6% at short range to 100% at long range. Spin–orbit coupling is only in the values that name it, which are single points with any moment along the normal. Each listed charge's lowest state in the main cell was tested by our DFT code's search for lower electronic states. A charged cell is corrected to a lone defect by our own form of the dielectric-slab correction (after Komsa and others, Phys. Rev. X 4, 031044), with r²SCAN+rVV10's static polarisabilities and the far atoms' potentials.", "lab_check_and_known_error": "This kind missed its lab check for levels, sites and ionisation energies, and passed it for the type of doping. The levels were measured by tunnelling in Mo and W dichalcogenides on substrates, while these sheets are free, and are themselves uncertain by 0.1 to 0.35 eV. With spin–orbit shifts added, HSE06's one-electron levels missed 21 measured depths by 0.30 eV on average (14% of the gap, against a mark of 10%), mostly by being shallower, and ordered 87% of clearly different pairs rightly. Its charge transition levels missed 12 by 0.29 eV (15%), the screened hybrid's by 0.27 (14%), and both ordered only 55% rightly. HSE06 had the measured type of doping in 24 of 26 cases, and the site, shape or spin in 10 of 14, some of them measured on thicker crystals, and two hosts' ionisation energies missed by 3% on average. Before doubtful measurements were set aside those were 25 of 29, 10 of 15 and, for three hosts, 6%. No formation energy was checked against a measurement. In r²SCAN+rVV10, and mostly in Mo and W dichalcogenides, a cell about twice as large moved formation energies and levels by 0.02 eV on average (under 1% of the mean energy or gap), though a shallow carrier's can move by 0.2. In that functional VASP repeated 49 formation energies to 0.02 eV on average (0.7% of their mean size), and 99 levels to under 0.01 eV (0.3% of the gap). In 59 cases from across this kind, a search with three times the starts found an HSE06 state that was over 0.1 eV lower (4% of a typical gap) at 10 of 195 charges, by up to 0.85 eV, though at none in a Mo or W dichalcogenide.", "definitions": "A defect counts as named while its guests stay near their sites and no other atom leaves its own by most of a bond. Other defects of the same atoms, such as swaps, weren't searched in full. Charge transition levels are thermodynamic, between the lowest shapes and spins found at each charge, and include the weakly screened energy of charging a sheet in vacuum. Of the band gaps, only the screened hybrid's and G₀W₀'s have that energy too, so a level just beyond another method's edge (a negative depth) can be inside a free sheet's gap. The screened hybrid's depths can be a few tenths of an eV too large, as its gap is mostly wider than G₀W₀'s and lacks spin–orbit coupling. A substrate or a dielectric would narrow the gap, and make donors and acceptors shallower. A carrier spreads over the cell if its mean weight on the outer half of the atoms is over 60% of that on all. A charge that is only such a carrier isn't counted, and a method that doesn't hold a charge has no value for its levels. A defect that is positive at mid-gap acts as a donor, and one that is negative as an acceptor, while a neutral one may still be a deep trap. There two charges are given where a level lies within 0.1 eV, and a neutral defect's spread carrier counts as given up. The screening length is 2π times the in-plane polarisability. One-electron levels are Kohn–Sham eigenvalues above that method's valence band, aligned by the far atoms with no charge correction. They're among the ten bands on either side of the last filled one, less those that spread over the cell. Without spin or spin–orbit coupling each holds two electrons. HSE06's solid reservoirs have r²SCAN+rVV10's cells, which are scaled to its own minimum unless they hold layers, chains or molecules. In a limit that is rich in one of the host's elements, the monolayer sets the other's, and no further compound is considered. A method in which the monolayer is unstable against its elements has no such limits. Heights count from the bent sheet, and nearest atoms are in Å from the defect's middle, with z along the normal. Moments are Hirshfeld's. A small v is a vacancy.", "notes": ["At the charge +2, r²SCAN+rVV10 didn't hold a further hole at the defect.", "At the charge -2, HSE06 didn't hold a further electron at the defect.", "In the screened hybrid the charge -1 is stable over less than 0.15 eV, which is within the method's error."], "host_values": {"lattice_constants_Å": {"HSE06": [3.213], "r²SCAN+rVV10": [3.236], "rev-vdW-DF2": [3.233]}, "bonds_in_HSE06_Å": {"Mo–S": [2.4]}, "band_gap_eV": {"HSE06": 1.75, "screened hybrid": 2.24, "r²SCAN+rVV10": 1.29, "rev-vdW-DF2": 1.31, "r²SCAN+rVV10 with spin–orbit coupling": 1.29}, "valence_band_from_the_vacuum_eV": {"HSE06": -6.28, "screened hybrid": -6.51, "r²SCAN+rVV10": -6.02, "rev-vdW-DF2": -6.06, "r²SCAN+rVV10 with spin–orbit coupling": -6.01}, "static_screening_length_in_r²SCAN+rVV10_Å": 43.9, "formation_energy_eV_per_formula_unit": {"HSE06": -2.88, "r²SCAN+rVV10": -2.74, "rev-vdW-DF2": -2.64}}, "formation_energy_when_neutral_eV": {"caution": "Some of these results are doubtful; see the notes after them.", "from solid Br (Cmce) and α-S": {"HSE06": 1.57, "r²SCAN+rVV10": 1.54, "rev-vdW-DF2": 1.64}, "on the two limits": "They are lower bounds, since a guest's own compounds with the host's elements may form first, which can raise them by several eV.", "Mo-rich, with Br from solid Br (Cmce)": {"HSE06": 0.13, "r²SCAN+rVV10": 0.17, "rev-vdW-DF2": 0.32}, "S-rich, with Br from solid Br (Cmce)": {"HSE06": 1.57, "r²SCAN+rVV10": 1.54, "rev-vdW-DF2": 1.64}, "notes_on_the_results": {"caution": ["In rev-vdW-DF2 a carrier spreads over the cell, unlike in HSE06."]}}, "charge_with_the_Fermi_level_at_mid_gap": {"HSE06": "+1", "screened hybrid": "+1", "r²SCAN+rVV10": "+1", "rev-vdW-DF2": "+1"}, "charges_stable_within_the_gap": {"HSE06": [1, 0], "screened hybrid": [1, 0, -1]}, "charge_transition_levels": [{"transition": "(+1/0)", "caution": "Some of these results are doubtful; see the notes after them.", "from_the_vacuum_eV": {"HSE06": -5.16, "screened hybrid": -5.15, "r²SCAN+rVV10": -5.19, "rev-vdW-DF2": -5.18, "r²SCAN+rVV10 with spin–orbit coupling": -5.19}, "above_the_valence_band_eV": {"HSE06": 1.12, "screened hybrid": 1.35, "r²SCAN+rVV10": 0.83, "rev-vdW-DF2": 0.87, "r²SCAN+rVV10 with spin–orbit coupling": 0.82}, "below_the_conduction_band_eV": {"HSE06": 0.63, "screened hybrid": 0.88, "r²SCAN+rVV10": 0.47, "rev-vdW-DF2": 0.44, "r²SCAN+rVV10 with spin–orbit coupling": 0.47}, "notes_on_the_results": {"caution": ["In rev-vdW-DF2 a carrier spreads over the cell, unlike in HSE06."]}}, {"transition": "(0/-1)", "from_the_vacuum_eV": {"HSE06": -4.35, "screened hybrid": -4.35}, "above_the_valence_band_eV": {"HSE06": 1.92, "screened hybrid": 2.15}, "below_the_conduction_band_eV": {"HSE06": -0.17, "screened hybrid": 0.08}}], "agreement_of_the_methods": "HSE06, r²SCAN+rVV10 and rev-vdW-DF2 agree on the sign of the formation energy from the elements, and span 0.10 eV, or 6% of the largest. HSE06, screened hybrid, r²SCAN+rVV10 and rev-vdW-DF2 agree on its charge at mid-gap. From the vacuum, the 4 functionals' (+1/0) levels span 0.04 eV, or 2% of HSE06's gap. From the vacuum, the 2 functionals' (0/-1) levels span 0.00 eV, or 0% of HSE06's gap.", "states": [{"charge": 1, "method": "HSE06", "net_spin_μB": 0, "structure": "One Br lies 0.26 Å outwards from a site of S, with 3 Mo at 2.59 Å.", "Bader_charges_e": ["Br -0.36"], "one_electron_levels_in_the_gap_eV": {"HSE06": [], "r²SCAN+rVV10 with spin–orbit coupling": []}, "charge_correction_eV": 0.76, "nearest_atoms": ["Br 0.00 0.00 1.84", "Mo 0.00 -1.90 0.08", "Mo -1.65 0.95 0.07", "Mo 1.65 0.95 0.08", "S 0.00 0.00 -1.39", "S 1.63 -2.83 1.57", "S 3.26 0.00 1.57", "S 1.63 2.83 1.57", "S -3.26 0.00 1.57", "S -1.63 -2.83 1.57", "S -1.63 2.83 1.57"]}, {"charge": 0, "method": "HSE06", "net_spin_μB": 1, "structure": "One Br lies 0.38 Å outwards and 0.13 Å sideways from a site of S, with 3 Mo at 2.62 (×2) and 2.88 Å.", "largest_moments_μB": ["Mo 0.71", "Mo 0.12", "Mo 0.11", "Br 0.10", "Mo -0.06", "Mo -0.06"], "Bader_charges_e": ["Br -0.42"], "one_electron_levels_in_the_gap_eV": {"HSE06": ["0.85: up, filled, 65% on Mo, 23% on S, 12% on Br"], "r²SCAN+rVV10 with spin–orbit coupling": ["1.09: filled"]}, "nearest_atoms": ["Br 0.00 0.00 1.95", "Mo 0.11 -1.84 0.10", "Mo -1.54 1.01 0.09", "Mo 1.80 1.04 -0.04", "S 0.11 0.06 -1.38", "S -3.16 0.06 1.57", "S -1.53 -2.77 1.57", "S 1.74 2.87 1.53", "S 3.36 0.07 1.53", "S -1.51 2.90 1.57", "S 1.75 -2.76 1.57"]}, {"charge": -1, "method": "HSE06", "net_spin_μB": 2, "structure": "One Br lies 0.35 Å outwards from a site of S, with 3 Mo at 2.71 Å.", "largest_moments_μB": ["Mo 0.60", "Mo 0.59", "Mo 0.59", "Br 0.12", "Mo -0.11", "Mo -0.10", "Mo -0.10"], "Bader_charges_e": ["Br -0.46"], "one_electron_levels_in_the_gap_eV": {"HSE06": ["1.22 (×2): up, filled, 72% on Mo, 20% on S, 8% on Br", "0.11: down, filled, 60% on Mo, 39% on S"]}, "charge_correction_eV": 0.69, "nearest_atoms": ["Br 0.00 0.00 1.91", "Mo 0.01 -1.95 0.03", "Mo 1.70 0.97 0.03", "Mo -1.70 0.98 0.03", "S 0.00 0.00 -1.39", "S -1.63 -2.83 1.55", "S 1.63 2.83 1.55", "S 1.64 -2.83 1.55", "S -1.63 2.83 1.55", "S 3.27 -0.01 1.55", "S -3.27 0.00 1.55"]}], "run_times": ["r²SCAN+rVV10 single point in our DFT code (48 atoms): 21 s on 4 vCPUs (Intel Xeon).", "r²SCAN+rVV10 rough relaxations of the search, up to eight in turn, in our DFT code, 17 runs (48 atoms): 19 to 3,400 s each on 4 vCPUs (AMD EPYC 9755).", "relaxations with a learned potential, and not DFT (48 atoms): 3 s on one shared H100.", "r²SCAN+rVV10 single point in our DFT code, 4 runs (108 atoms): 36 to 196 s each on 16 vCPUs (AMD EPYC 9755, Intel Xeon).", "r²SCAN+rVV10 relaxation in our DFT code, 11 runs (108 atoms): 55 to 482 s each on 16 vCPUs (AMD EPYC 9755, Intel Xeon 6975P-C).", "HSE06 single point in our DFT code (108 atoms): 9 s on one H200.", "HSE06 relaxation in our DFT code, 9 runs (108 atoms): 14 to 28 s each on one H100.", "HSE06 search for a lower electronic state in our DFT code, 3 runs (108 atoms): 32 to 35 s each on one H100.", "r²SCAN+rVV10 search for a lower electronic state in our DFT code, 2 runs (108 atoms): 418 to 507 s each on 16 vCPUs (AMD EPYC 9755).", "screened hybrid single point in our DFT code (108 atoms): 485 s on 16 vCPUs (AMD EPYC).", "screened hybrid single point with a search for a lower electronic state in our DFT code, 3 runs (108 atoms): 32 to 79 s each on one H100.", "rev-vdW-DF2 single point in our DFT code (108 atoms): 69 s on 16 vCPUs (Intel Xeon).", "rev-vdW-DF2 relaxation with a search for a lower electronic state in our DFT code, 3 runs (108 atoms): 66 to 297 s each on 16 vCPUs (AMD EPYC 9755, Intel Xeon 6975P-C).", "r²SCAN+rVV10 spin–orbit single point in our DFT code (108 atoms): 188 s on 32 vCPUs (Intel Xeon).", "r²SCAN+rVV10 spin–orbit single point with a search for a lower electronic state in our DFT code, 2 runs (108 atoms): 18 to 55 s each on one H100."]}